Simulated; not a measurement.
{"formula": "Eu", "space_group": "P6_3/mmc", "property": "orbital make-up of the electronic states", "method": {"name": "r²SCAN, with Löwdin's projections of the states", "program": "our DFT code", "known_error": "In our tests on 61 crystals, our DFT code and VASP agreed within 0.05 eV on a centre and 1 point on a share nine times in ten, but another choice of orbitals often changes a share by 10 to 60% of itself, and typically moves a centre by 0.1 eV, or by 0.3 for an early metal's d and 0.7 for a metal's p."}, "notes": ["Our DFT code projects the states on free atoms' orbitals, made orthogonal by Löwdin's method, and our own script averages over energy, so counts and shares are approximate.", "A shell's centre is the mean energy of the middle 80% of its filled states, over all its element's atoms, and its marks are the means around their 10% and 90% points. Its count includes its share of the bonds, so a formally empty shell has one too.", "Energies are from the Fermi level, and states are counted down to −12 eV, or −17 for Eu 5d. A shell may have gaps between its marks, so its centre is a mean and needn't be a level. Weight in a distant band can pull a mark far out, and the centre too.", "Densities of states are of both spins, and are converged to about 5%, except beside narrow peaks and in dips. Those at the Fermi level are averaged over about 0.1 eV, so beside a steep edge they take in its tail.", "The rest of the states lies in shells that aren't named, such as most elements' outer s, or in no orbital, as between the atoms. Most metals' empty p shells aren't projected on, so their neighbours' counts and shares take in part of that weight.", "The d shell of Eu is wide enough to take in part of the neighbours' states, so its weight in the filled states and at the Fermi level can be too high.", "These states are calculated without spin–orbit coupling, which would split Eu 4f.", "The remaining notes are on the crystal's structure and ground state.", "r²SCAN puts Eu's filled 4f levels too high, which narrows the gap of a compound of divalent Eu or closes it, and its volume can be 5% too small.", "r²SCAN can choose the wrong magnetic order in a metal."], "caution": "The crystal's structure or ground state is in some doubt; see the notes after the results.", "structure": {"cell": {"a": 3.943, "c": 6.345}, "sites": [["Eu", "2c", "1/3", "2/3", 0.25]], "relaxed_in": "r²SCAN", "starting_structure": "a calculated one from the Materials Project"}, "values": {"filled_shells": {"Eu 5d": {"electrons_per_atom": 1.4, "centre_eV": -0.83, "lower_mark_eV": -1.9, "upper_mark_eV": -0.1}, "Eu 4f": {"electrons_per_atom": 6.9, "centre_eV": -0.46, "lower_mark_eV": -0.6, "upper_mark_eV": -0.3}}, "states_at_the_fermi_level_per_eV_per_atom": 1.6, "mean_states_per_eV_per_atom_in_ranges_from_the_fermi_level": {"−1.5 to 0 eV": 5.55, "−0.3 to 0 eV": 2.13, "0 to 0.3 eV": 1.06, "0 to 1.5 eV": 1.16}, "shares_at_the_fermi_level_percent": {"Eu 5d": 62, "Eu 4f": 24, "the rest": 14}, "states_at_the_fermi_level_per_eV_per_atom_of_its_element": {"Eu 5d": 0.99, "Eu 4f": 0.38}}, "ground_state": {"method": "r²SCAN", "program": "our DFT code", "energy_above_hull_meV_per_atom": 7, "magnetic_order": "antiferromagnetic"}, "notes_on_the_results": {"notes": ["Within 1.5 eV of the Fermi level the density of states, per eV and atom and averaged over about 0.1 eV, is highest (24.98) at −0.45 eV. It stays above half of that from −0.58 to −0.33 eV. Within 1.5 eV of the Fermi level it is lowest (0.36) at +0.35 eV.", "The remaining notes are on the crystal's structure and ground state.", "The crystal's relaxation began in space group Cmcm with 2 atoms in the primitive cell, and ended within 0.03 Å of the higher symmetry of space group P6_3/mmc.", "In its magnetic order, a distortion shifts atoms by up to 0.08 Å, which is averaged out in the structure that is given.", "r²SCAN puts another form of this element lower, and its energy above the hull is measured from that."]}, "run_times": {"this_property": ["Our DFT code, r²SCAN single point with density of states (4 atoms, 300 k-points, 2,166-point k-mesh for the density of states, spin-polarised): 48 s on 16 vCPUs (AMD EPYC)."]}}